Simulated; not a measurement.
{"material": "amorphous Hf₅₂Ti₂₆Zr₂₂ oxide", "nominal_atomic_percent": {"Hf": 17.33, "O": 66.67, "Ti": 8.67, "Zr": 7.33}, "how_its_cells_were_made": "The learned potential PET-MAD-S 1.6 cooled 6 melts of about 100 atoms (starting temperature 4100 to 4500 K) at 91 to 99 K/ps, with its pressure corrected to DFT's, to 45% of their starting temperature, and then to 300 K in a few ps. VASP, in r²SCAN+rVV10 without spin, then relaxed each glass's atoms and volume at 0 K. Springs kept the hot anions from pairing. So fast a quench leaves more disorder than a real glass has, and the composition may really crystallise or unmix.", "cell": "Number 4 of 6. One cell's values scatter about the glass's.", "atoms_in_the_cell": {"Hf": 17, "O": 66, "Ti": 9, "Zr": 7}, "structure": {"method": "A learned potential's quench, last relaxed in r²SCAN+rVV10 by our DFT code.", "cubic_cell_side_angstrom": 10.677, "positions_angstrom": {"Hf": [[4.32, 8.28, 4.18], [10.29, 1.37, 9.07], [6.35, 7.57, 8.94], [1.86, 2.44, 5.91], [6.38, 2.14, 6.8], [9.77, 3.98, 6.94], [9.38, 1.11, 5.6], [9.07, 6.26, 1.81], [0.09, 0.9, 2.44], [4.73, 1.46, 4.17], [3.1, 7.75, 7.87], [2.12, 6.06, 5.47], [3.57, 7.11, 0.47], [5.96, 3.59, 0.36], [1.45, 9.43, 5.35], [8.38, 5.09, 9.55], [0.1, 4.21, 3.72]], "O": [[3.84, 10.12, 10.5], [4.1, 6.19, 4.88], [3.6, 8.88, 6.04], [7.73, 7.95, 1.73], [2.28, 9.73, 8.05], [8.86, 5.5, 7.66], [3.64, 3.03, 5.16], [2.13, 3.6, 10.63], [9.2, 4.23, 2.45], [2.13, 4.79, 3.77], [6.06, 0.46, 3.02], [6.44, 5.51, 8.87], [7.64, 8.13, 7.13], [4.62, 7.4, 2.4], [2.51, 8.77, 1.3], [0.1, 2.03, 6.97], [0.81, 4.48, 5.85], [6.21, 8.17, 4.7], [9.23, 10.46, 1.85], [3.48, 2.11, 2.62], [10.14, 1.95, 0.44], [9.14, 3.97, 4.96], [2.14, 6.14, 1.53], [6.68, 0.82, 8.25], [5.29, 3.85, 6.91], [4.49, 5.16, 0.91], [6.67, 5.21, 5.28], [1.38, 7.65, 6.53], [5.38, 6.91, 7.08], [4.51, 3.74, 9.43], [10.21, 7.91, 1.16], [9.27, 0.13, 7.84], [7.55, 0.28, 5.89], [4.15, 1.19, 8.47], [0.55, 2.07, 4.32], [3.07, 5.74, 7.21], [4.92, 1.7, 0.4], [7.43, 6.01, 3.12], [9.99, 5.22, 0.25], [2.41, 3.19, 7.73], [10.53, 6.29, 3.3], [7.18, 0.09, 0.58], [10.36, 10.07, 10.02], [1.65, 0.51, 1.18], [10.34, 10.1, 5.64], [1.55, 1.18, 9.31], [0.93, 3.31, 2.07], [2.2, 7.76, 4.16], [8.24, 7.17, 9.9], [8.87, 1.47, 3.59], [7.38, 3.29, 9.78], [4.25, 6.67, 9.22], [7.04, 2.73, 1.94], [3.81, 10.19, 3.56], [0.84, 9.81, 3.34], [6.32, 2.63, 4.78], [5.08, 4.23, 3.22], [5.64, 7.76, 0.2], [2.13, 7.79, 9.67], [4.91, 9.25, 8.27], [5.0, 0.72, 6.02], [8.3, 2.59, 6.89], [7.19, 5.34, 0.78], [7.28, 9.4, 9.32], [2.4, 0.53, 5.89], [10.12, 3.48, 9.05]], "Ti": [[4.92, 4.53, 4.98], [6.29, 6.79, 1.73], [7.57, 0.95, 2.22], [6.75, 7.01, 5.93], [7.74, 10.03, 7.48], [0.27, 3.62, 0.31], [4.73, 5.07, 8.2], [3.86, 10.49, 7.23], [2.98, 2.53, 9.21]], "Zr": [[7.53, 4.01, 3.61], [1.08, 7.84, 2.4], [5.64, 0.13, 9.84], [3.55, 0.3, 1.65], [8.66, 9.15, 0.26], [3.0, 4.21, 2.04], [1.71, 9.78, 10.08]]}}, "density": {"method": "The volume that VASP's r²SCAN+rVV10 gave after the learned potential's quench.", "known_error": "It was 4% from the measured density (root mean square) in 45 oxide glasses and dense films.", "g_per_cm3": 7.04}, "thermal_conductivity": {"method": "Calculated by the harmonic theory of Allen and Feldman, in r²SCAN+rVV10 without spin, by our plane-wave PAW DFT code. That relaxed the cell's atoms again at its volume, to 0.003 eV/Å, and found its force constants by perturbation theory, at 500 eV and Γ. They were interpolated to 4×4×4 wavevectors, with the long-ranged forces of the Born charges. A mode's diffusivity sums its couplings to the others by the heat flux, and we gave that sum's delta function a Gaussian's standard deviation of 1.2 meV, which is four spacings of the lower half of the modes. The modes have Bose–Einstein statistics, and the structure is frozen at every temperature. Anharmonicity, the long free paths of sound waves, any electrons' heat and a film's interfaces are left out.", "known_error": "It usually reads low, and it failed its check on films. For about 55 bulk oxide glasses at room temperature, it gave a median 0.8 of the measured value, and 0.65 to 1.1 for eight in ten. About a quarter of those were measured as diffusivities, which we multiplied by our own heat capacities. For 19 oxide and nitride films the median was 0.8 too, but that range was 0.5 to 1.6, and it predicted the changes between one laboratory's films no better than assuming none. In–Zn and In–Ga–Zn oxides read 0.45 to 0.75, and no oxide of Hf or Zr could be checked. Other temperatures are nearly unchecked, and the cold values can be much lower still, as Si₃N₄'s was at 100 K.", "at_300_k_w_per_m_k": 0.886, "along_x_y_and_z_at_300_k_w_per_m_k": [0.85, 0.845, 0.964], "by_temperature_w_per_m_k": {"100 K": 0.409, "150 K": 0.583, "200 K": 0.716, "250 K": 0.815, "300 K": 0.886, "400 K": 0.976, "500 K": 1.03, "600 K": 1.06}}, "dielectric_response": {"method": "Perturbation theory in r²SCAN+rVV10 by our DFT code, on a shifted 2×2×2 mesh, with the ions' part from the harmonic modes at Γ. One soft mode can dominate that part in a cell.", "known_error": "These weren't themselves checked against measurements. In 356 oxide cells both constants were a median 2% above those of a method in VASP, whose static constant erred by about 25% against measured oxides. That one was 1.6 to 1.8 times too high for five of nine films with much La or Zr, and only 0.4 to 0.6 of the four highest measured constants, those of Nb₂O₅, SrTa₂O₆, LaLuO₃ and a bismuth borate.", "electronic_dielectric_constant": 4.66, "static_dielectric_constant": 23.0, "mean_born_charges_e": {"Hf": 5.04, "O": -2.53, "Ti": 4.89, "Zr": 5.32}}, "run_times": ["r²SCAN+rVV10 relaxation, perturbation theory with a field and Allen–Feldman sums in our DFT code (99 atoms): 911 s on 16 vCPUs (AMD EPYC)."]}